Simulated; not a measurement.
{"material": "amorphous Si₆₄Ge₃₆ oxide", "family": "silicate glasses and oxynitrides", "design": {"base": "Si", "second": "Ge", "second_percent": 36, "third": null, "third_percent": 0, "fourth": null, "fourth_percent": 0, "nitrogen": 0}, "nominal_atomic_percent": {"Ge": 12.0, "O": 66.67, "Si": 21.33}, "method": "One cell of this glass, which learned potentials quenched from the melt and DFT then relaxed. One cell's values scatter about the glass's. Springs kept the hot anions from pairing. So fast a quench leaves more disorder than a real glass has, and the composition may really crystallise or unmix. VASP then calculated the cells in r²SCAN+rVV10 at one k-point, without spin. A cell counts as relaxed if no force is over 0.15 eV/Å. A learned potential proposes how the ions follow a strain or a field, and directions in which it slides are pinned. That can leave one cell's modulus a fifth too high. The moduli are Voigt's averages, an upper bound. Neighbours are counted within 1.32 times the cation's usual distance to its three nearest anions, and their means are over the cations. The mean bond length averages each kind of bond's median. The formation energy is from the elements' crystals and molecules, whose runs had their own cutoff and k-meshes, with no correction. The electrons' responses are plain r²SCAN's. The spectrum is of independent electrons on a finer mesh, with the empty bands raised by HSE06's shift. Tauc's line is fitted where α is 30,000 to 200,000 per cm, and no gap is given where it ends well below the cells' lowest transitions. The index is at 633 nm, from ε∞ in a finite field, with that spectrum's dispersion.", "check_against_measurements": {"summary": "Against measurements on dense films and bulk glasses of oxides and oxynitrides, this method's mean error, and its root-mean-square error in a change, were: density 1% low and 5% (45 cases); Young's modulus 18% low and 21% (29 cases); index 1% high and 3% (34 cases); dielectric constant κ 3% low and 37% (76 cases); Tauc gap 13% low and 23% (31 cases, and 1 with no value). Over amorphous materials of all sorts, they were 1% high and 2% for 50 bond lengths, and 1% high and 13% for 53 coordination numbers. No formation energy or thermal conductivity was compared.", "properties": {"density": {"bar": "met", "least_change_taken_as_resolved": "12%"}, "Young's modulus": {"bar": "missed, with an error in a change of 21% (23% among films), against a bar of 11% and 64% for predicting no change", "least_change_taken_as_resolved": "26%"}, "refractive index": {"bar": "missed, with an error in a change of 4.1% among films, against a bar of 3.5% and 19% for predicting no change", "least_change_taken_as_resolved": "7%"}, "dielectric constant κ": {"bar": "missed, with an error in a change of 37% (45% among films), against a bar of 15% and 90% for predicting no change", "least_change_taken_as_resolved": "57%"}, "Tauc gap": {"bar": "missed, with an error in a change of 23%, against a bar of 9% and 39% for predicting no change", "least_change_taken_as_resolved": "26%"}, "mean bond length": {"bar": "missed, with an error in a change of 2.7% among films, against a bar of 2% and 22% for predicting no change", "least_change_taken_as_resolved": "4%"}, "mean coordination number": {"bar": "missed, with an error in a change of 13% (15% among films), against a bar of 10% and 69% for predicting no change", "least_change_taken_as_resolved": "17%"}}}, "atoms_in_the_cell": {"Ge": 12, "O": 68, "Si": 22}, "density_g_per_cm3": 2.757, "youngs_modulus_gpa": 58.703, "mean_coordination": 4.0, "mean_bond_length_angstrom": 1.669, "formation_energy_ev_per_atom": -2.501, "static_dielectric_constant": 4.425, "refractive_index": 1.519, "bulk_modulus_gpa": 35.918, "shear_modulus_gpa": 23.909, "electronic_dielectric_constant": 2.279, "hse06_gap_between_levels_at_gamma_ev": 5.948, "failures": [], "structure_from_the_learned_potential": {"cubic_cell_side_angstrom": 11.64, "positions_angstrom": {"Ge": [[4.4, 7.957, 6.243], [7.578, 11.267, 10.777], [0.207, 4.109, 8.133], [2.877, 5.084, 6.889], [8.539, 5.345, 2.345], [10.978, 9.173, 11.539], [10.454, 11.523, 1.607], [2.052, 9.199, 10.648], [7.14, 1.407, 2.001], [10.278, 6.208, 6.809], [8.466, 9.403, 1.45], [7.234, 7.639, 6.632]], "O": [[10.913, 7.052, 8.181], [7.065, 9.046, 2.431], [4.179, 1.884, 4.399], [0.68, 2.659, 7.292], [3.729, 11.052, 3.733], [10.804, 8.925, 9.826], [9.891, 8.415, 1.062], [5.93, 11.028, 10.235], [7.889, 6.613, 1.355], [4.508, 8.678, 2.885], [0.022, 10.788, 2.604], [9.637, 6.049, 3.453], [0.885, 3.988, 0.958], [11.05, 0.883, 8.749], [6.598, 7.216, 8.218], [0.595, 9.211, 7.474], [3.2, 4.22, 5.426], [3.443, 4.058, 8.17], [11.091, 3.233, 3.118], [9.301, 4.056, 1.411], [11.322, 8.067, 3.32], [0.878, 0.094, 6.712], [4.717, 5.807, 9.653], [1.542, 1.879, 11.214], [7.134, 4.672, 3.145], [8.564, 2.002, 2.887], [7.035, 6.402, 10.634], [10.137, 10.652, 7.184], [0.024, 9.94, 5.04], [0.335, 3.904, 9.889], [6.231, 2.476, 7.392], [2.774, 4.249, 10.78], [11.28, 6.443, 5.407], [5.61, 11.326, 5.432], [5.043, 3.2, 9.915], [0.619, 5.56, 3.096], [3.668, 0.363, 11.014], [5.659, 5.216, 1.005], [0.994, 8.713, 0.345], [6.904, 4.62, 8.741], [8.733, 1.173, 7.363], [10.624, 10.88, 0.007], [7.688, 0.798, 0.448], [2.101, 3.289, 3.25], [7.878, 9.686, 11.473], [5.148, 10.388, 1.006], [1.928, 9.279, 3.15], [6.111, 0.5, 3.068], [8.978, 10.861, 2.311], [1.224, 5.335, 7.387], [3.556, 6.678, 7.039], [8.769, 11.299, 9.489], [7.372, 9.383, 6.422], [1.604, 8.006, 9.44], [4.549, 4.191, 3.189], [6.122, 2.754, 1.574], [10.542, 1.576, 1.263], [8.689, 6.764, 6.323], [4.884, 9.381, 7.184], [6.501, 11.458, 7.767], [3.776, 9.368, 10.691], [5.878, 7.249, 5.57], [5.585, 7.799, 0.675], [3.293, 8.71, 5.159], [1.44, 10.84, 10.397], [2.122, 1.104, 8.834], [10.27, 4.583, 7.495], [7.254, 1.872, 9.433]], "Si": [[6.509, 6.498, 0.502], [1.358, 3.499, 11.118], [9.679, 0.162, 8.245], [2.197, 0.641, 10.392], [9.857, 2.723, 2.185], [5.849, 4.19, 2.251], [7.206, 1.246, 7.877], [6.296, 6.037, 9.263], [3.392, 9.469, 3.738], [4.913, 0.433, 4.164], [11.144, 6.531, 3.792], [6.077, 10.374, 6.664], [3.501, 3.351, 4.093], [11.623, 10.384, 6.567], [0.791, 1.176, 7.908], [0.8, 4.014, 2.597], [5.585, 9.004, 1.745], [0.16, 8.276, 8.711], [3.938, 4.372, 9.678], [0.387, 9.509, 3.529], [4.636, 10.701, 11.134], [6.315, 3.127, 8.925]]}}, "structure_relaxed_by_dft": {"cubic_cell_side_angstrom": 11.579, "positions_angstrom": {"Ge": [[4.342, 7.942, 6.236], [7.558, 11.195, 10.716], [0.183, 4.053, 8.078], [2.849, 5.062, 6.871], [8.476, 5.333, 2.341], [10.934, 9.133, 11.45], [10.402, 11.49, 1.564], [2.06, 9.12, 10.563], [7.099, 1.374, 2.006], [10.201, 6.147, 6.76], [8.437, 9.326, 1.455], [7.17, 7.596, 6.549]], "O": [[10.805, 6.958, 8.171], [7.049, 8.986, 2.461], [4.159, 1.906, 4.365], [0.714, 2.63, 7.213], [3.665, 11.019, 3.709], [10.77, 8.896, 9.733], [9.862, 8.35, 1.034], [5.902, 10.977, 10.185], [7.848, 6.615, 1.354], [4.513, 8.642, 2.955], [0.063, 10.755, 2.522], [9.568, 6.017, 3.465], [0.824, 3.97, 0.952], [11.05, 0.885, 8.713], [6.515, 7.184, 8.128], [0.599, 9.054, 7.36], [3.18, 4.231, 5.392], [3.437, 4.019, 8.128], [10.997, 3.242, 3.133], [9.228, 4.051, 1.39], [11.22, 8.056, 3.294], [0.978, 0.034, 6.725], [4.683, 5.773, 9.627], [1.499, 1.838, 11.196], [7.069, 4.657, 3.133], [8.512, 1.99, 2.891], [7.006, 6.46, 10.558], [10.14, 10.594, 7.145], [0.052, 9.952, 4.968], [0.29, 3.838, 9.831], [6.228, 2.474, 7.36], [2.731, 4.199, 10.728], [11.235, 6.431, 5.386], [5.525, 11.286, 5.44], [5.023, 3.165, 9.882], [0.609, 5.561, 3.066], [3.641, 0.347, 11.021], [5.666, 5.161, 0.938], [1.007, 8.674, 0.339], [6.884, 4.612, 8.728], [8.746, 1.185, 7.325], [10.555, 10.841, 11.541], [7.665, 0.79, 0.45], [2.058, 3.273, 3.239], [7.82, 9.609, 11.423], [5.132, 10.335, 1.037], [1.921, 9.195, 3.088], [6.092, 0.458, 3.085], [8.947, 10.805, 2.295], [1.199, 5.31, 7.384], [3.508, 6.662, 7.041], [8.751, 11.231, 9.434], [7.323, 9.341, 6.341], [1.606, 7.904, 9.374], [4.481, 4.206, 3.124], [6.059, 2.707, 1.586], [10.483, 1.607, 1.235], [8.619, 6.705, 6.25], [4.86, 9.342, 7.196], [6.52, 11.4, 7.738], [3.783, 9.298, 10.637], [5.794, 7.226, 5.498], [5.522, 7.753, 0.717], [3.217, 8.725, 5.186], [1.449, 10.76, 10.269], [2.173, 1.155, 8.817], [10.187, 4.502, 7.411], [7.264, 1.872, 9.401]], "Si": [[6.476, 6.486, 0.486], [1.312, 3.456, 11.068], [9.681, 0.159, 8.208], [2.19, 0.63, 10.359], [9.784, 2.728, 2.179], [5.802, 4.166, 2.218], [7.218, 1.253, 7.837], [6.253, 6.033, 9.212], [3.351, 9.431, 3.74], [4.862, 0.441, 4.151], [11.075, 6.522, 3.773], [6.04, 10.333, 6.644], [3.466, 3.361, 4.058], [0.037, 10.302, 6.518], [0.855, 1.163, 7.87], [0.768, 4.008, 2.589], [5.564, 8.955, 1.789], [0.162, 8.175, 8.638], [3.911, 4.332, 9.646], [0.388, 9.48, 3.467], [4.624, 10.635, 11.101], [6.303, 3.115, 8.9]]}}, "run_times": ["melt and quench on the learned potential PET-MAD-S 1.6 (with VASP's single points, to correct its pressure), 4 runs (99 atoms): 6,201 to 7,591 s each on 4 vCPUs (AMD EPYC).", "r²SCAN+rVV10 relaxation in VASP, 6 runs (99 to 102 atoms): 519 to 1,653 s each on 16 vCPUs (AMD EPYC, Intel Xeon).", "r²SCAN response to a field in VASP, 4 runs (99 to 102 atoms): 1,410 to 2,679 s each on 16 vCPUs (AMD EPYC).", "r²SCAN+rVV10 force constants in VASP, 4 runs (99 to 102 atoms): 1,139 to 3,195 s each on 16 vCPUs (AMD EPYC, Intel Xeon).", "r²SCAN+rVV10 elastic constants in VASP, 6 runs (99 to 102 atoms): 1,441 to 4,283 s each on 16 vCPUs (AMD EPYC, Intel Xeon).", "HSE06 levels in VASP, 4 runs (99 to 102 atoms): 247 to 324 s each on 16 vCPUs (AMD EPYC).", "r²SCAN optical spectrum in VASP, 4 runs (99 to 102 atoms): 504 to 1,074 s each on 16 vCPUs (AMD EPYC).", "melt and quench on the learned potential PET-MAD-S 1.6, 2 runs (102 atoms): 4,844 to 5,424 s each on 4 vCPUs (Intel Xeon)."]}